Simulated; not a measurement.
{"material": "amorphous SiO₂/largely crystalline HfO₂ with an oxide layer of 50% Ca and 50% Sc", "family": "dipole layers between amorphous silica and largely crystalline hafnia", "design": {"dopant": "Sc", "codopant": "Ca", "share": 50}, "added_cations_1e14_per_cm2": {"Ca": 3.63, "Sc": 3.63}, "method": "Learned potentials made this structure. NEP89 quenched the two films, and PET-MAD relaxed them, and then, with every mass set to 25 u, melted the middle of the stack at 5000 K, held it at 3200 K for 4.5 ps, cooled it to 1400 K in 9 ps and then to 100 K, and relaxed it. r²SCAN at 500 eV (PAW, Γ point, dipole correction) then relaxed it for up to 12 steps, towards 0.12 eV/Å. Atoms tagged 0 stayed where the potentials put them, and those tagged 2 moved as one body. The undoped stacks' and crystalline oxides' values were calculated beforehand in the DFT code, with the same PAW files. A threshold shift is the vacuum step of a blank, which is the same stack with a layer of HfO₂, less this stack's.", "check_against_measurements": "This method missed its check: for six elements, differences between mean shifts were 0.32 V off, where 0.25 was allowed and predicting no change gives 0.44. That supports a large change's direction, and not its size. The other quantities are unchecked. No measured shift was compared for Ca. Measured with Sc alone, in other stacks: −0.05 V for a whole film of its oxide, with fixed charge taken out (Adachi et al., ECS Transactions 11(4), 157, 2007).", "limits": "There is no silicon channel, gate metal or fixed charge, and the layer was put at the interface by hand. The potentials have no explicit long-range electrostatics. PET-MAD's energies favour large dipoles more than r²SCAN's do, so it probably exaggerates differences between layers. The slab's free faces can set its gap. The melt's height is fixed by an assumed volume for each oxide, which the added thickness mostly repeats.", "note": "This is one small glass. Its step scatters from glass to glass by 0.6 to 1.2 V, depending on the layer, so only the mean of many is a prediction. A state's shares are as the DFT code divides it among the atoms, and another division would give other shares.", "zero_of_the_shifts": "The blank only adds HfO₂ to HfO₂, which should shift nothing, yet its vacuum step lies 0.26 ± 0.05 V from that of the stack with no layer, for an unknown cause. So the zero of these shifts is unsure by about that much, and those from the blank were mostly more negative than the measured ones.", "threshold_shift_of_all_cells_V": {"mean": -0.496, "standard_error": 0.076, "cells": 128, "mean_from_the_stack_with_no_layer": -0.231}, "r2SCAN": {"vacuum_step_hafnia_less_silica_eV": -1.447, "slab_gap_eV": 3.93, "highest_filled_state_shares": {"Si": 0.0, "O": 0.94, "Hf": 0.04, "Sc": 0.01, "Ca": 0.01}, "lowest_empty_state_shares": {"Si": 0.0, "O": 0.4, "Hf": 0.6, "Sc": 0.0, "Ca": 0.0}, "threshold_shift_V": -0.158, "largest_force_left_eV_per_angstrom": 0.119, "dopants": {"Ca": {"effective_coordination_number": 5.21, "oxygen_bond_angstrom": 2.306, "share_of_its_oxygens_on_Si": 0.39, "share_of_its_oxygens_on_Hf": 0.65}, "Sc": {"effective_coordination_number": 4.7, "oxygen_bond_angstrom": 2.06, "share_of_its_oxygens_on_Si": 0.68, "share_of_its_oxygens_on_Hf": 0.53}}, "Si_O_Si_bridges": 41, "oxygens_on_one_Si": 15, "O_O_bonds": 0}, "structure_from_the_learned_potentials": {"cell_angstrom": [10.5, 10.5, 29.0], "elements": "Si Si O O Si O O Si O Si Si Si O O O O Si Si O O O O Si O O O O O Si O Si O O O O O Si O Si O Si O O O O O O O O O Si O Si Si Si Si O Si O O O O O Si Si O O O O O O Si O Hf O Hf O O O O O O O O O Hf O Hf Hf O O O O O O Hf Hf O Hf Hf O O O O O O Hf Hf O Hf Hf Hf O O Hf O Hf O O Hf O Hf O O Hf Hf O Hf O O O O O O Hf O O O O Hf O Hf O O O O Sc O Sc O O Sc Ca Ca Sc O O O O O Ca Ca", "tags": "011000010001101000101101010110100101011010111000000101110001111011010101222121111121211212211212111121122221112122212222222212112221112211221111111111111111111111", "positions_angstrom": [[4.136, 7.156, 6.498], [0.092, 8.888, 14.149], [6.129, 2.574, 9.92], [8.192, 3.64, 8.817], [0.783, 10.255, 6.15], [3.46, 0.611, 9.182], [5.888, 6.121, 8.717], [5.902, 7.531, 11.763], [10.328, 5.417, 8.095], [1.398, 2.364, 6.644], [1.23, 7.497, 6.069], [9.744, 6.041, 13.169], [9.007, 8.953, 11.768], [1.045, 3.868, 6.22], [3.515, 2.495, 10.743], [9.166, 0.664, 9.015], [3.33, 0.616, 7.575], [4.938, 7.411, 9.114], [6.122, 6.175, 12.641], [4.761, 0.127, 7.036], [1.473, 9.022, 15.014], [7.471, 4.113, 11.519], [5.347, 4.935, 7.695], [2.874, 0.266, 11.948], [4.253, 4.158, 8.604], [0.255, 7.39, 13.438], [7.31, 9.97, 7.251], [1.039, 6.238, 10.217], [8.658, 7.692, 10.916], [4.71, 5.647, 6.379], [7.674, 3.118, 10.26], [0.608, 2.029, 8.025], [0.932, 1.259, 5.515], [1.012, 1.153, 10.39], [3.703, 7.352, 8.057], [0.438, 3.587, 10.016], [5.804, 9.42, 7.32], [4.943, 4.552, 11.095], [6.113, 4.604, 12.258], [8.168, 1.87, 6.87], [10.363, 2.048, 9.502], [9.794, 10.191, 6.747], [6.994, 9.946, 16.288], [3.484, 3.612, 16.085], [5.731, 8.701, 12.827], [0.265, 6.257, 5.626], [1.03, 7.616, 7.699], [5.348, 8.243, 6.252], [2.071, 10.156, 7.169], [5.714, 8.797, 8.823], [7.937, 3.423, 7.243], [9.002, 2.282, 10.715], [8.584, 0.428, 7.494], [2.684, 1.057, 10.568], [4.681, 3.386, 10.002], [0.937, 4.733, 10.997], [6.418, 3.913, 7.066], [10.377, 4.962, 6.533], [2.784, 7.264, 5.642], [4.547, 7.395, 10.739], [2.444, 4.68, 11.528], [8.854, 6.407, 11.879], [3.437, 5.547, 13.883], [0.256, 6.779, 8.864], [2.189, 2.682, 15.706], [7.052, 7.668, 10.65], [2.973, 2.084, 6.946], [9.47, 7.562, 9.484], [0.846, 8.879, 5.299], [0.203, 4.914, 12.466], [8.918, 4.305, 6.288], [8.334, 8.943, 16.386], [3.561, 0.335, 23.637], [10.181, 7.333, 22.173], [6.047, 2.084, 21.873], [8.581, 5.374, 19.55], [6.045, 5.583, 21.88], [6.982, 6.016, 18.68], [7.548, 0.632, 19.249], [10.03, 3.84, 19.981], [2.307, 0.348, 19.782], [4.355, 5.837, 17.936], [0.796, 9.081, 21.881], [2.468, 6.816, 16.348], [0.794, 5.584, 21.886], [3.014, 8.686, 16.266], [0.882, 3.583, 16.017], [2.268, 2.084, 23.265], [5.93, 0.084, 18.272], [8.81, 3.832, 23.642], [8.77, 2.089, 21.678], [9.382, 9.222, 17.608], [10.07, 0.209, 19.955], [3.523, 2.09, 21.681], [4.684, 7.398, 19.969], [10.181, 3.833, 22.17], [3.598, 1.998, 19.547], [9.686, 5.671, 17.713], [0.282, 3.869, 17.878], [8.599, 2.329, 19.492], [6.046, 9.082, 21.878], [8.301, 3.72, 17.791], [1.667, 5.118, 18.631], [3.522, 9.081, 21.684], [3.559, 3.833, 23.64], [8.768, 5.582, 21.685], [2.267, 5.582, 23.27], [3.245, 9.018, 19.616], [4.447, 9.109, 17.862], [8.698, 9.21, 19.576], [2.267, 9.082, 23.268], [1.014, 0.665, 18.24], [8.81, 0.336, 23.632], [8.808, 7.333, 23.643], [7.516, 9.082, 23.266], [9.534, 7.364, 19.923], [10.184, 0.334, 22.165], [6.368, 3.832, 23.691], [3.518, 5.582, 21.683], [7.518, 2.084, 23.262], [3.558, 7.332, 23.638], [4.934, 0.334, 22.167], [6.371, 0.335, 23.691], [1.118, 3.832, 23.697], [3.247, 5.742, 19.608], [7.516, 5.582, 23.268], [7.349, 3.762, 20.082], [4.035, 5.532, 15.814], [1.121, 0.334, 23.691], [1.118, 7.335, 23.701], [6.368, 7.334, 23.694], [4.883, 7.646, 15.819], [4.812, 0.201, 20.023], [1.932, 2.483, 18.551], [4.93, 3.833, 22.166], [8.77, 9.079, 21.683], [4.306, 3.871, 19.975], [2.102, 7.431, 19.833], [0.796, 2.085, 21.878], [4.931, 7.331, 22.167], [4.982, 1.831, 18.05], [5.82, 7.306, 17.815], [6.868, 8.754, 18.854], [9.989, 1.911, 17.983], [7.611, 7.486, 16.487], [1.948, 1.135, 16.257], [5.684, 9.107, 14.725], [2.412, 2.375, 14.063], [8.091, 5.419, 16.292], [3.95, 9.971, 14.861], [0.372, 10.259, 13.323], [3.521, 3.765, 12.978], [2.544, 6.793, 12.289], [0.699, 7.217, 18.087], [2.3, 0.32, 13.911], [9.207, 8.985, 14.999], [9.002, 5.606, 14.507], [1.849, 9.243, 17.858], [5.498, 3.644, 13.369], [6.076, 5.248, 16.183], [5.923, 3.973, 18.192], [9.652, 0.363, 11.626]]}, "structure_after_r2SCAN": {"cell_angstrom": [10.5, 10.5, 29.0], "elements": "Si Si O O Si O O Si O Si Si Si O O O O Si Si O O O O Si O O O O O Si O Si O O O O O Si O Si O Si O O O O O O O O O Si O Si Si Si Si O Si O O O O O Si Si O O O O O O Si O Hf O Hf O O O O O O O O O Hf O Hf Hf O O O O O O Hf Hf O Hf Hf O O O O O O Hf Hf O Hf Hf Hf O O Hf O Hf O O Hf O Hf O O Hf Hf O Hf O O O O O O Hf O O O O Hf O Hf O O O O Sc O Sc O O Sc Ca Ca Sc O O O O O Ca Ca", "tags": "011000010001101000101101010110100101011010111000000101110001111011010101222121111121211212211212111121122221112122212222222212112221112211221111111111111111111111", "positions_angstrom": [[4.136, 7.156, 6.498], [0.332, 8.787, 13.979], [6.159, 2.56, 9.919], [8.192, 3.64, 8.817], [0.783, 10.255, 6.15], [3.46, 0.611, 9.182], [5.888, 6.121, 8.717], [5.988, 7.525, 11.701], [10.328, 5.417, 8.095], [1.398, 2.364, 6.644], [1.23, 7.497, 6.069], [9.878, 5.997, 13.025], [9.021, 8.978, 11.75], [1.045, 3.868, 6.22], [3.563, 2.474, 10.75], [9.166, 0.664, 9.015], [3.33, 0.616, 7.575], [4.938, 7.411, 9.114], [6.213, 6.192, 12.605], [4.761, 0.127, 7.036], [1.759, 8.831, 14.778], [7.53, 4.108, 11.506], [5.347, 4.935, 7.695], [3.002, 0.147, 11.852], [4.253, 4.158, 8.604], [0.432, 7.317, 13.225], [7.31, 9.97, 7.251], [1.058, 6.233, 10.185], [8.709, 7.72, 10.875], [4.71, 5.647, 6.379], [7.709, 3.102, 10.256], [0.608, 2.029, 8.025], [0.932, 1.259, 5.515], [1.044, 1.14, 10.417], [3.703, 7.352, 8.057], [0.474, 3.558, 9.955], [5.804, 9.42, 7.32], [5.002, 4.534, 11.093], [6.187, 4.616, 12.248], [8.168, 1.87, 6.87], [10.383, 2.011, 9.505], [9.794, 10.191, 6.747], [7.29, 9.895, 16.127], [3.685, 3.512, 15.807], [5.873, 8.747, 12.702], [0.265, 6.257, 5.626], [1.03, 7.616, 7.699], [5.348, 8.243, 6.252], [2.071, 10.156, 7.169], [5.714, 8.797, 8.823], [7.937, 3.423, 7.243], [9.039, 2.271, 10.708], [8.584, 0.428, 7.494], [2.716, 1.035, 10.567], [4.714, 3.376, 9.992], [1.008, 4.702, 10.911], [6.418, 3.913, 7.066], [10.377, 4.962, 6.533], [2.784, 7.264, 5.642], [4.591, 7.383, 10.737], [2.523, 4.692, 11.4], [8.963, 6.399, 11.768], [3.558, 5.56, 13.722], [0.256, 6.779, 8.864], [2.384, 2.585, 15.466], [7.118, 7.628, 10.572], [2.973, 2.084, 6.946], [9.516, 7.632, 9.448], [0.846, 8.879, 5.299], [0.26, 4.804, 12.366], [8.918, 4.305, 6.288], [8.598, 8.851, 16.215], [3.886, 0.225, 23.406], [10.506, 7.222, 21.943], [6.372, 1.973, 21.642], [8.887, 5.266, 19.34], [6.37, 5.472, 21.65], [7.317, 5.897, 18.402], [7.852, 0.519, 19.043], [10.337, 3.728, 19.765], [2.609, 0.241, 19.565], [4.659, 5.688, 17.719], [1.121, 8.971, 21.65], [2.768, 6.686, 16.225], [1.118, 5.473, 21.656], [3.284, 8.55, 16.079], [1.081, 3.477, 15.785], [2.593, 1.973, 23.034], [6.232, -0.016, 18.063], [9.134, 3.721, 23.411], [9.095, 1.978, 21.447], [9.671, 9.112, 17.414], [10.379, 0.1, 19.735], [3.848, 1.98, 21.45], [5.006, 7.285, 19.716], [10.506, 3.722, 21.94], [3.895, 1.887, 19.313], [9.989, 5.563, 17.516], [0.562, 3.758, 17.666], [8.9, 2.215, 19.281], [6.371, 8.972, 21.647], [8.615, 3.612, 17.598], [1.964, 4.987, 18.435], [3.846, 8.97, 21.454], [3.884, 3.722, 23.409], [9.092, 5.472, 21.454], [2.592, 5.471, 23.039], [3.541, 8.919, 19.4], [4.738, 9.022, 17.649], [8.986, 9.104, 19.367], [2.592, 8.971, 23.038], [1.293, 0.549, 18.039], [9.134, 0.225, 23.401], [9.133, 7.222, 23.413], [7.841, 8.971, 23.035], [9.839, 7.254, 19.708], [10.509, 0.223, 21.934], [6.693, 3.721, 23.46], [3.843, 5.472, 21.453], [7.843, 1.973, 23.031], [3.883, 7.222, 23.408], [5.259, 0.223, 21.936], [6.696, 0.224, 23.46], [1.443, 3.721, 23.466], [3.549, 5.616, 19.382], [7.841, 5.471, 23.038], [7.65, 3.655, 19.871], [4.331, 5.415, 15.59], [1.446, 0.223, 23.461], [1.443, 7.224, 23.47], [6.693, 7.223, 23.463], [5.159, 7.535, 15.635], [5.115, 0.1, 19.803], [2.236, 2.357, 18.295], [5.255, 3.722, 21.935], [9.095, 8.968, 21.452], [4.608, 3.753, 19.744], [2.425, 7.318, 19.617], [1.121, 1.974, 21.647], [5.256, 7.22, 21.937], [5.279, 1.72, 17.821], [6.081, 7.196, 17.653], [7.158, 8.65, 18.668], [10.276, 1.798, 17.772], [7.843, 7.42, 16.302], [2.164, 1.028, 15.997], [5.943, 9.053, 14.607], [2.554, 2.28, 13.829], [8.334, 5.343, 16.161], [4.2, 9.882, 14.733], [0.583, 10.184, 13.21], [3.598, 3.765, 12.847], [2.644, 6.813, 12.157], [1.0, 7.096, 17.891], [2.516, 0.213, 13.811], [9.46, 8.884, 14.834], [9.174, 5.585, 14.379], [2.127, 9.142, 17.646], [5.575, 3.674, 13.374], [6.349, 5.107, 15.961], [6.232, 3.844, 17.978], [9.665, 0.411, 11.754]]}, "run_times": ["melt and quench of 2 cells with the learned potential PET-MAD, 64 runs (162 atoms): 2,606 to 8,072 s each on 4 vCPUs (AMD EPYC, Intel Xeon).", "r²SCAN relaxation, 128 runs (162 atoms): 84 to 991 s each on 16 vCPUs (AMD EPYC, Intel Xeon).", "HSE06 single point, 4 runs (162 atoms): 425 to 813 s each on 16 vCPUs (AMD EPYC, Intel Xeon)."]}